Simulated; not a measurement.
{"formula": "ZnGa2SiAs4", "space_group": "I-42m", "property": "point defect", "of": {"defect": "Zn on Ga's site"}, "method": {"name": "r²SCAN supercell at one k-point, searched from several starting structures in PBEsol, corrected for its size, and set against HSE06's band edges", "program": "VASP 6.6.1, with our DFT code for the band edges and the permittivity, and pydefect 0.10.1 for the correction", "known_error": "This sort of defect wasn't checked systematically, but donors' levels deeper than 0.1 eV were 0.4 eV from measured ones on average, and anion vacancies' 0.6 eV; formation energies were 0.5 eV off for Schottky and Frenkel pairs, nearly all in halides, and a like calculation of neutral oxygen vacancies was 0.8 eV off."}, "notes": ["Charges from +1 to −1 were calculated, in a supercell of 48 atoms whose images lie 10.5 Å apart. There, at one mean-value k-point, away from Γ, VASP relaxed six defect structures with PBEsol, and then, with r²SCAN, the best at each charge that the defect held. A relaxation stops, often at its first step in the second functional, once it is predicted to gain under 4 meV more in the first or 8 meV in the second, and that gain is counted. One that runs out of steps may have up to 50 meV left. The size correction (after Kumagai and Oba) uses a static permittivity of 13.1.", "Only the nearest neighbours are listed, so longer bonds may be left out.", "The remaining notes are on the crystal's structure and ground state.", "The gap in r²SCAN is typically 20 to 30% too narrow, by our tests."], "values": {"host_band_gap_eV": 1.68, "stable_charges": [0, -1], "transition_levels": [{"charges": "0/-1", "above_valence_band_eV": 0.02, "below_conduction_band_eV": 1.66, "kind": "shallow acceptor"}], "formation_energy_with_fermi_level_at_valence_band_top_eV": {"0": 0.53, "-1": 0.55}, "formation_energy_with_fermi_level_in_mid_gap_eV": -0.29, "growth_for_these_energies": {"favours_the_defect": "most", "chemical_potentials_from_elements_at_0_K_eV": {"Zn": -0.22, "Ga": -0.68}, "in_equilibrium_with": ["solid ZnSiAs₂ from the Materials Project", "solid Zn₃As₂ from the Materials Project", "solid ZnAs₂ from the Materials Project"]}, "opposite_growth": {"chemical_potentials_from_elements_at_0_K_eV": {"Zn": -0.62, "Ga": -0.66}, "in_equilibrium_with": ["solid GaAs from the Materials Project", "solid SiAs (structure by analogy)"], "adds_to_formation_energy_eV": 0.42}}, "structure": {"cell": {"a": 5.637, "c": 11.126}, "sites": [["Zn", "2a", 0, 0, 0], ["Ga", "4d", 0, 0.5, 0.25], ["Si", "2b", 0, 0, 0.5], ["As", "8i", 0.2435, 0.2435, 0.3781]], "relaxed_in": "r²SCAN", "starting_structure": "a calculated one from the Alexandria database"}, "ground_state": {"method": "r²SCAN", "program": "our DFT code", "energy_above_hull_meV_per_atom": 1, "magnetic_order": "none"}, "notes_on_the_results": {"notes": ["Aligned by the mean electrostatic potential, HSE06's valence-band top lies 0.19 eV below r²SCAN's, and its conduction-band bottom 0.22 eV above r²SCAN's, whose gap is 1.27 eV with the supercell's settings. Unless it is said below, a deep level stays put while those edges move, so its depth changes by that edge's shift.", "The level (0/−1) is shallow: no deeper state of its hole was found by a search that began in PBEsol, and a hydrogen-like model with a calculated band mass of 0.29 free-electron masses binds it by roughly 0.023 eV.", "At a charge of −1, it has 4 As at 2.42 Å, where Ga had 4 As at 2.45 Å.", "With the Fermi level less than 1.13 eV below the conduction-band bottom its energy is below zero, so it would form until it had pushed the Fermi level back."]}, "run_times": {"this_property": ["Our DFT code, r²SCAN single point (8 atoms, 75 k-points): 11 s on 4 vCPUs (AMD EPYC).", "Our DFT code, HSE06 single point with band energies (8 atoms, 5×5×5 k-mesh, bands at 3 k-points): 82 s on 16 vCPUs (AMD EPYC).", "Our DFT code, r²SCAN single point with band energies (8 atoms, 5×5×5 k-mesh, bands at 4 k-points): 11 s on 4 vCPUs (AMD EPYC).", "Our DFT code, r²SCAN DFPT Γ-point phonons, permittivity and Born charges with their ground state (8 atoms, 147 k-points, 8×8×8 k-mesh for the density and further k-points of its own for the field's response): 42 s on 16 vCPUs (AMD EPYC).", "pydefect, finite-size charge corrections, 5 runs: 2 to 5 s each on 4 vCPUs (AMD EPYC), summing to 16 s.", "Its runs, timed or not, include those on the perfect crystal, and any on an element, but not those behind its hull of competing phases."]}}